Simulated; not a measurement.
{"formula": "SrPd2As2", "space_group": "I4/mmm", "property": "relaxed structure and formation energy", "method": {"name": "r²SCAN", "program": "dft", "known_error": "On compounds other than oxides and halides in our tests, it missed measured formation enthalpies by 0.06 eV per atom and volumes by 1.6% on average. Its competing phases and elements may have used any of our builds. Put on one zero, their energies agreed within 0.13 meV per atom in nine of ten, but about one magnetic run in fifty ended in another state."}, "notes": ["A learned potential took the relaxation's first steps, and DFT finished it. No distortion of lower symmetry was looked for, except any that an order of spins or orbitals brings, so the crystal may be unstable against one.", "The hull is built from a list of measured and predicted phases of these elements, in the same method. Most of those were relaxed by a learned potential and then loosely by DFT, which in a few left the potential's cell as it was.", "In our tests the cohesive energies of 22 transition metals missed by 0.4 eV per atom on average, and a compound carries its elements' errors in proportion.", "The states at the Fermi level are averaged over about 0.1 eV.", "A label such as Pd1 counts that element's sites, in the structure's order.", "A crystal with this formula and space group has been made, but this one began from another, predicted structure, and needn't have the same arrangement of atoms.", "The formation energy is relative to fcc Sr (ferromagnetic in r²SCAN, unlike the real metal; the moments lower that metal by about 8 meV per Sr atom), fcc Pd (ferromagnetic in r²SCAN, unlike the real metal; the moments lower that metal by about 10 meV per Pd atom) and black As (not its usual form)."], "structure": {"cell": {"a": 4.414, "c": 20.576}, "sites": [["Sr", "4e", 0, 0, 0.1229], ["Pd", "4c", 0, 0.5, 0], ["Pd", "4e", 0, 0, 0.3092], ["As", "4d", 0, 0.5, 0.25], ["As", "4e", 0, 0, 0.4313]], "relaxed_in": "r²SCAN", "before_relaxation": {"source": "a calculated one from the Alexandria database", "space_group": "I4/mmm", "cell": {"a": 4.46, "c": 20.659}, "sites": [["Sr", "4e", 0, 0, 0.1223], ["Pd", "4c", 0, 0.5, 0], ["Pd", "4e", 0, 0, 0.3093], ["As", "4d", 0, 0.5, 0.25], ["As", "4e", 0, 0, 0.4314]]}}, "values": {"formation_energy_eV_per_atom": -0.837, "energy_above_hull_meV_per_atom": 3, "cohesive_energy_eV_per_atom": 3.98, "band_gap_eV": 0.0, "states_at_fermi_level_per_eV_per_atom": 0.37, "unenhanced_sommerfeld_coefficient_mJ_per_K2_per_mol_of_atoms": 0.88, "density_g_per_cm3": 7.46, "volume_Å3_per_atom": 20.04, "magnetic_order": "none", "dimensions_of_bonding": 3, "is_polar": false, "nearest_neighbours_Å": {"Pd–As": 2.51, "Sr–As": 3.31}, "neighbours": {"Sr": "8 As (4 at 3.31 and 4 at 3.42 Å) and 8 Pd (4 at 3.36 and 4 at 3.42 Å)", "Pd1": "4 As at 2.62 Å, 4 Pd at 3.12 Å and 4 Sr at 3.36 Å", "Pd2": "5 As (1 at 2.51 and 4 at 2.52 Å) [distorted PdAs₅ square pyramid]", "As1": "4 Pd at 2.52 Å and 4 Sr at 3.42 Å", "As2": "5 Pd (1 at 2.51 and 4 at 2.62 Å), 1 As at 2.83 Å and 4 Sr at 3.31 Å"}, "lowest_mixture_of_other_formulas": [{"formula": "Sr2Pd3As3", "space_group": "Immm", "share_of_atoms": 0.582, "formation_energy_eV_per_atom": -0.951, "structure_is_by_analogy": true}, {"formula": "SrPd3As2", "space_group": "C2/m", "share_of_atoms": 0.218, "formation_energy_eV_per_atom": -0.784, "structure_is_from": "Alexandria"}, {"formula": "SrPd4As6", "space_group": "C2/c", "share_of_atoms": 0.2, "formation_energy_eV_per_atom": -0.581, "structure_is_by_analogy": true}], "energy_above_that_mixture_meV_per_atom": 3}, "measured": ["Measured on SrPd2As2 (ThCr2Si2 type, collapsed tetragonal, I4/mmm): band gap 0 eV (a metal, no gap)."], "notes_on_the_results": {"notes": ["Through its 8 As, Sr shares faces with 4 Sr and 5 Pd, edges with 4 Sr and 4 Pd, and corners with 4 Sr and 12 Pd. Through its 4 As, Pd1 shares edges with 4 Sr and 6 Pd, and corners with 8 Sr and 4 Pd (Pd–As–Pd 123°). Through its 5 As, Pd2 shares faces with 5 Sr, edges with 4 Pd, and corners with 4 Sr and 8 Pd (Pd–As–Pd 122 to 123°).", "Another structure of this formula, one from the Materials Project in space group I4/mmm too, lies 2 meV per atom below the crystal, which counts as a tie, and has nearly the same volume.", "The relaxed crystal is itself among the listed phases.", "No lower state came from starting with parallel spins."]}, "run_times": {"relaxation_and_ground_state": ["The learned potential PET-MAD, first guess at the structure, which DFT may not use (10 atoms): 16 s on 4 vCPUs (Intel Xeon).", "r²SCAN single point, 5 runs (10 atoms): from 16 s (243 k-points, light settings) to 30 s (512 k-points) on 4 vCPUs (Intel Xeon), summing to 1.9 min.", "r²SCAN relaxation (10 atoms, 243 k-points, 4 steps): 8 s on 16 vCPUs (Intel Xeon).", "r²SCAN single point with band energies (10 atoms, 243 k-points, bands at 127 k-points): 11 s on 16 vCPUs (Intel Xeon).", "Together these used 14 vCPU-minutes."]}}